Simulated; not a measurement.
{"formula": "CaSnO3", "space_group": "Pnma", "property": "band gap", "method": {"name": "HSE06, without phonons or spin–orbit coupling, but for the values that name the coupling", "program": "dft"}, "notes": ["The change that spin–orbit coupling makes to the gap is from HSE06 made self-consistent with it.", "Coordinates of k are in the reciprocal axes of the conventional cell."], "structure": {"cell": {"a": 5.684, "b": 7.894, "c": 5.513}, "sites": [["Ca", "4c", 0.0533, 0.25, 0.4859], ["Sn", "4a", 0, 0, 0], ["O", "4c", 0.4615, 0.25, 0.6034], ["O", "8d", 0.2012, 0.5542, 0.6978]], "relaxed_in": "r²SCAN", "starting_structure": "a measured one from the Crystallography Open Database"}, "values": {"band_gap_eV": 4.19, "gap_type": "indirect", "valence_top_at": "zone-boundary point k = (0.5, 0, 0.5)", "conduction_bottom_at": "Γ", "least_direct_gap_eV": 4.29, "least_direct_gap_at": "Γ", "band_gap_with_spin_orbit_eV": 4.19, "least_direct_gap_with_spin_orbit_eV": 4.29}, "measured": ["The measured optical gap is 4.44 eV, at an unstated temperature, taken here to be of the form with space group Pnma (quoted by Lee et al., arXiv:1707.09778, 2017).", "A measured optical gap includes the effect of vibrations, which usually narrow it, by as much as 1 eV in the widest gaps. The exciton's binding lowers it too, and only some calculations include that. It can lie above a calculated one where the gap is indirect or forbidden, or where it is read from a Tauc plot, which depends on the kind of transition that is assumed.", "Measured: band gap 4.4 eV (powder, diffuse reflectance)."], "ground_state": {"method": "r²SCAN", "program": "dft", "energy_above_hull_meV_per_atom": 0, "band_gap_eV": 3.25, "band_gap_with_spin_orbit_eV": 3.25, "magnetic_order": "none"}, "notes_on_the_results": {"on_the_method": {"known_error": "In our tests on crystals other than halides to which it gave 4 to 6 eV, HSE06 missed 14 measured band gaps by 0.4 eV on average, nearly always too narrow, and 28 edges of absorption by as much, either way."}}, "run_times": {"this_property": ["HSE06 single point with band energies, 2 runs (20 atoms): 41 s (3×3×3 k-mesh, bands at 1 k-point) and 62 s (24 k-points, bands at 3 k-points) on 16 vCPUs (AMD EPYC).", "HSE06+SOC single point with band energies (20 atoms, 3×3×3 k-mesh, bands at 1 k-point): 2.4 min on 32 vCPUs (AMD EPYC).", "Together these used 1.7 vCPU-hours."]}}